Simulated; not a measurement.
{"formula": "NbS3", "space_group": "P2_1/c", "property": "point defect", "of": {"defect": "interstitial H"}, "method": {"name": "HSE06 supercell at one k-point, with the atoms held where r²SCAN+rVV10 left them after a search in PBEsol, and corrected for its size", "program": "VASP 6.6.1, with our DFT code for the band gap and the permittivities, and pydefect 0.10.1 for the correction", "known_error": "Hydrogen's levels were 0.09 eV from measured ones on average in eight semiconductors."}, "notes": ["Charges from +1 to −1 were calculated, in a supercell of 128 atoms whose images lie 12.1 Å apart. There, at one mean-value k-point, away from Γ, VASP relaxed 14 defect structures with PBEsol, and then, with r²SCAN+rVV10, the best at each charge that the defect held. A relaxation stops, often at its first step in the second functional, once it is predicted to gain under 4 meV more in the first or 8 meV in the second, and that gain is counted. One that runs out of steps may have up to 50 meV left. The size correction (after Kumagai and Oba) uses a static permittivity of 6.5 to 13.2 by axis.", "Only its likeliest places were calculated, so a lower one may have been missed. Only the nearest neighbours are listed, so longer bonds may be left out."], "caution": "The crystal's structure or ground state is in some doubt; see the notes after the results.", "values": {"host_band_gap_eV": 1.1, "transition_levels": [{"charges": "0/-1", "above_valence_band_eV": 0.71, "below_conduction_band_eV": 0.39}]}, "structure": {"cell": {"a": 6.755, "b": 4.995, "c": 18.222, "beta": 90.07}, "sites": [["Nb", "4e", 0.0973, 0.1346, 0.1723], ["Nb", "4e", 0.3508, 0.6351, 0.3231], ["S", "4e", 0.1144, 0.6348, 0.2184], ["S", "4e", 0.1328, 0.0729, 0.9184], ["S", "4e", 0.1324, 0.6701, 0.9219], ["S", "4e", 0.3661, 0.135, 0.272], ["S", "4e", 0.3763, 0.1646, 0.5928], ["S", "4e", 0.3772, 0.5673, 0.5937]], "relaxed_in": "r²SCAN+rVV10", "starting_structure": "a calculated one from the Open Quantum Materials Database"}, "ground_state": {"method": "r²SCAN+rVV10", "program": "our DFT code", "energy_above_hull_meV_per_atom": 21, "magnetic_order": "none"}, "notes_on_the_results": {"notes": ["VASP then ran HSE06 on three of the defect's structures and on the perfect cell, with the atoms held. Those are the states that were stable in r²SCAN or might become so, and the hybrid hasn't tested any other charge. The valence-band top is the perfect cell's highest level, moved by r²SCAN's step from its k-point to the true top, and the gap of 1.1 eV is HSE06's by our DFT code.", "As the Fermi level rises through the gap, the defect's charge goes from 0 to −1. (0/−1) lies 0.71 eV above the valence-band top and 0.39 eV below the conduction-band bottom. No positive state was found to be stable in the gap (though the crossing (+1/0) lies only 0.09 eV inside the valence band).", "Counting from the valence-band top, the study from r²SCAN+rVV10's energies, in the same gap, has (+1/0) at 0.10 eV; (0/−1) at 0.78 eV.", "At a charge of 0, with one unpaired electron and 67% of the atoms' spin on two Nb, it has 1 S at 1.37 Å. At a charge of −1, it has 1 S at 1.38 Å.", "The remaining notes are on the crystal's structure and ground state.", "The crystal lies 21 meV per atom above another structure of this formula, one from the Materials Project in space group P2_1/m.", "In r²SCAN+rVV10, a gap as narrow as this crystal's is often half the real one, or less."]}, "run_times": {"this_property": ["Our DFT code, r²SCAN single point (32 atoms, 16 k-points): 17 s on 4 vCPUs (AMD EPYC).", "Our DFT code, r²SCAN single point (32 atoms, 60 k-points): 17 s on 16 vCPUs (AMD EPYC).", "Our DFT code, r²SCAN single point with band energies, 3 runs (32 atoms, 40 k-points): from 16 s (bands at 9 k-points) to 35 s (bands at 97 k-points) on 16 vCPUs (AMD EPYC), summing to 74 s.", "Our DFT code, HSE06 single point with band energies (32 atoms, 24 k-points, bands at 2 k-points): 5.5 min on 32 vCPUs (AMD EPYC).", "Our DFT code, r²SCAN single point with band energies (32 atoms, 36 k-points, bands at 4 k-points): 10 s on 16 vCPUs (AMD EPYC).", "Our DFT code, r²SCAN DFPT Γ-point phonons, permittivity and Born charges with their ground state (32 atoms, 60 k-points, further k-points of its own for the field's response): 9.7 min on 16 vCPUs (AMD EPYC).", "pydefect, finite-size charge corrections, 16 runs: 2 to 4 s each on 4 vCPUs, summing to 48 s.", "Its runs, timed or not, include those on the perfect crystal, and the semilocal search for the defect's structures."]}}